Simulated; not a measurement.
{"series": "Fluorite oxides with 1 Cd on cation sites and 1 anion vacancy, in a cell of 32 formula units, stress-free", "what_changes": "the host", "about": "These values are gathered from the members' own records, and the series may have further members that aren't given here. A pair of members is compared in the methods that have both. The methods disagree on it if two put it in opposite orders, each by more than any stated margin, and it's otherwise too close to tell if one is within that margin. Signs are counted likewise. A percentage is null where the mean size is within the margin. Agreement between methods doesn't show that they're right.", "quantities": [{"quantity": "the monoclinic (P2₁/c) phase's energy over the polar phase's, in meV per formula unit", "methods_and_checks": ["DFT, from structures that the learned potential PET-MAD proposed. Each semilocal functional has its own relaxations, and any other method is a single point on those of r²SCAN+rVV10. The nearest checks against measurements follow, for r²SCAN+rVV10. The tetragonal phase's energy over the monoclinic's at 0 K, against the heats of that change in hot HfO2 and ZrO2: 28% too high on 2 values (mark 30%); the change is 98% off. This missed our marks. Whether the dopants with which one lab found a high remanent polarisation (Y, La, Sr, Ba, Nd, Sm and Er) favour polar over monoclinic HfO2, at 6.25%, more than those with a low one (Al, Ga, In, Mg, Co and Ni): 42 of 42 pairs go the right way. This met our marks. The order within either group wasn't tested. Which way HfO2's phases move with more Y, Sr, Ba, Mg or Ce, against experiment: 5 of 6 go the right way. This met our marks. The wrong one is Mg's."], "members": [{"member": "Hf0.5Zr0.5O2", "r²SCAN+rVV10": -36.0, "r²SCAN": -52.7, "PBEsol": -53.1, "LDA": -40.9, "HSE06": -64.1}, {"member": "HfO2", "r²SCAN+rVV10": -42.4, "r²SCAN": -59.6, "PBEsol": -58.4, "LDA": -47.3, "HSE06": -68.7}, {"member": "ZrO2", "r²SCAN+rVV10": -32.7, "r²SCAN": -48.8, "PBEsol": -50.5, "LDA": -37.5, "HSE06": -61.7}], "agreement": {"margin": 2.0, "all methods": {"on_each_member's_sign": {"agree": 3, "disagree": 0}, "on_each_pair's_order": {"agree": 3, "disagree": 0}}, "r²SCAN against r²SCAN+rVV10": {"on_each_member's_sign": {"agree": 3, "disagree": 0}, "on_each_pair's_order": {"agree": 3, "disagree": 0}, "mean_difference": -16.7, "mean_absolute_difference_as_percent_of_the_mean_size": 45.0, "mean_absolute_difference_in_changes_between_members_as_percent_of_their_mean_size": 11.3}, "PBEsol against r²SCAN+rVV10": {"on_each_member's_sign": {"agree": 3, "disagree": 0}, "on_each_pair's_order": {"agree": 3, "disagree": 0}, "mean_difference": -17.0, "mean_absolute_difference_as_percent_of_the_mean_size": 45.8, "mean_absolute_difference_in_changes_between_members_as_percent_of_their_mean_size": 18.6}, "LDA against r²SCAN+rVV10": {"on_each_member's_sign": {"agree": 3, "disagree": 0}, "on_each_pair's_order": {"agree": 3, "disagree": 0}, "mean_difference": -4.87, "mean_absolute_difference_as_percent_of_the_mean_size": 13.1, "mean_absolute_difference_in_changes_between_members_as_percent_of_their_mean_size": 1.0}, "HSE06 against r²SCAN+rVV10": {"on_each_member's_sign": {"agree": 3, "disagree": 0}, "on_each_pair's_order": {"agree": 3, "disagree": 0}, "mean_difference": -27.8, "mean_absolute_difference_as_percent_of_the_mean_size": 75.1, "mean_absolute_difference_in_changes_between_members_as_percent_of_their_mean_size": 27.8}}}, {"quantity": "the tetragonal (P4₂/nmc) phase's energy over the polar phase's, in meV per formula unit", "methods_and_checks": ["DFT, from structures that the learned potential PET-MAD proposed. Each semilocal functional has its own relaxations, and any other method is a single point on those of r²SCAN+rVV10. The nearest checks against measurements follow, for r²SCAN+rVV10. The tetragonal phase's energy over the monoclinic's at 0 K, against the heats of that change in hot HfO2 and ZrO2: 28% too high on 2 values (mark 30%); the change is 98% off. This missed our marks. Whether the dopants with which one lab found a high remanent polarisation (Y, La, Sr, Ba, Nd, Sm and Er) favour polar over monoclinic HfO2, at 6.25%, more than those with a low one (Al, Ga, In, Mg, Co and Ni): 42 of 42 pairs go the right way. This met our marks. The order within either group wasn't tested. Which way HfO2's phases move with more Y, Sr, Ba, Mg or Ce, against experiment: 5 of 6 go the right way. This met our marks. The wrong one is Mg's."], "members": [{"member": "Hf0.5Zr0.5O2", "r²SCAN+rVV10": 38.9, "r²SCAN": 42.1, "PBEsol": 37.1, "LDA": 24.9, "HSE06": 40.2}, {"member": "HfO2", "note": "Its own record lists a doubt. Of the Hf and Zr that could have eight bonds in the tetragonal cell, fewer keep them in r²SCAN (41%) and PBEsol (66%) than in r²SCAN+rVV10 (92%). So that cell has distorted there, and part of the difference between the functionals is one of structure.", "r²SCAN+rVV10": 61.4, "PBEsol": 56.5, "LDA": 50.8, "HSE06": 57.2}, {"member": "ZrO2", "r²SCAN+rVV10": 17.0, "r²SCAN": 21.5, "PBEsol": 17.1, "LDA": 0.5, "HSE06": 22.4}]}, {"quantity": "the polar phase's gap, in eV", "methods_and_checks": ["DFT, from structures that the learned potential PET-MAD proposed. Each semilocal functional has its own relaxations, and any other method is a single point on those of r²SCAN+rVV10. The gap counts a defect's level. The nearest checks against measurements follow. The HSE06 gap, against a film of Hf0.5Zr0.5O2: 6% too high on 1 value (mark 10%). This met our marks."], "members": [{"member": "Hf0.5Zr0.5O2", "r²SCAN+rVV10": 3.59, "r²SCAN": 3.67, "PBEsol": 3.18, "LDA": 3.15, "HSE06": 4.68}, {"member": "HfO2", "r²SCAN+rVV10": 3.6, "r²SCAN": 3.69, "PBEsol": 3.19, "LDA": 3.15, "HSE06": 4.7}, {"member": "ZrO2", "r²SCAN+rVV10": 3.55, "r²SCAN": 3.62, "PBEsol": 3.15, "LDA": 3.11, "HSE06": 4.63}], "agreement": {"margin": 0.03, "all methods": {"on_each_member's_sign": {"agree": 3, "disagree": 0}, "on_each_pair's_order": {"agree": 1, "disagree": 0, "too_close_to_tell": 2}}, "r²SCAN against r²SCAN+rVV10": {"on_each_member's_sign": {"agree": 3, "disagree": 0}, "on_each_pair's_order": {"agree": 2, "disagree": 0, "too_close_to_tell": 1}, "mean_difference": 0.08, "mean_absolute_difference_as_percent_of_the_mean_size": 2.2, "mean_absolute_difference_in_changes_between_members_as_percent_of_their_mean_size": 40.0}, "PBEsol against r²SCAN+rVV10": {"on_each_member's_sign": {"agree": 3, "disagree": 0}, "on_each_pair's_order": {"agree": 1, "disagree": 0, "too_close_to_tell": 2}, "mean_difference": -0.407, "mean_absolute_difference_as_percent_of_the_mean_size": 11.4, "mean_absolute_difference_in_changes_between_members_as_percent_of_their_mean_size": 20.0}, "LDA against r²SCAN+rVV10": {"on_each_member's_sign": {"agree": 3, "disagree": 0}, "on_each_pair's_order": {"agree": 2, "disagree": 0, "too_close_to_tell": 1}, "mean_difference": -0.443, "mean_absolute_difference_as_percent_of_the_mean_size": 12.4, "mean_absolute_difference_in_changes_between_members_as_percent_of_their_mean_size": 20.0}, "HSE06 against r²SCAN+rVV10": {"on_each_member's_sign": {"agree": 3, "disagree": 0}, "on_each_pair's_order": {"agree": 2, "disagree": 0, "too_close_to_tell": 1}, "mean_difference": 1.09, "mean_absolute_difference_as_percent_of_the_mean_size": 30.4, "mean_absolute_difference_in_changes_between_members_as_percent_of_their_mean_size": 40.0}}}, {"quantity": "the barrier to uniform reversal by the tetragonal structure, in meV per formula unit", "methods_and_checks": ["DFT, from structures that the learned potential PET-MAD proposed. Each semilocal functional has its own relaxations, and any other method is a single point on those of r²SCAN+rVV10. A barrier is its top over the starting state, so it leaves out the larger climb from any lower structure on the way. Barriers have no measured values. The nearest checks against measurements follow, for r²SCAN+rVV10. The steepest slope of a uniform reversal's energy against its polarisation, on the route where it's least, against the coercive fields along c of (111) HfO2 films with Ce, Y or Zr: 7.7 times as large on 5 values (mark 50%). This missed our marks. Films switch by nuclei and moving walls."], "members": [{"member": "Hf0.5Zr0.5O2", "r²SCAN+rVV10": 49.5, "r²SCAN": 49.2, "PBEsol": 47.2, "LDA": 44.0, "HSE06": 46.9}, {"member": "HfO2", "r²SCAN+rVV10": 68.2, "r²SCAN": 67.2, "PBEsol": 65.3, "LDA": 61.5, "HSE06": 62.1}, {"member": "ZrO2", "r²SCAN+rVV10": 32.1, "r²SCAN": 31.4, "PBEsol": 31.4, "LDA": 27.9, "HSE06": 30.7}], "agreement": {"margin": 2.0, "all methods": {"on_each_member's_sign": {"agree": 3, "disagree": 0}, "on_each_pair's_order": {"agree": 3, "disagree": 0}}, "r²SCAN against r²SCAN+rVV10": {"on_each_member's_sign": {"agree": 3, "disagree": 0}, "on_each_pair's_order": {"agree": 3, "disagree": 0}, "mean_difference": -0.667, "mean_absolute_difference_as_percent_of_the_mean_size": 1.3, "mean_absolute_difference_in_changes_between_members_as_percent_of_their_mean_size": 1.9}, "PBEsol against r²SCAN+rVV10": {"on_each_member's_sign": {"agree": 3, "disagree": 0}, "on_each_pair's_order": {"agree": 3, "disagree": 0}, "mean_difference": -1.97, "mean_absolute_difference_as_percent_of_the_mean_size": 3.9, "mean_absolute_difference_in_changes_between_members_as_percent_of_their_mean_size": 6.1}, "LDA against r²SCAN+rVV10": {"on_each_member's_sign": {"agree": 3, "disagree": 0}, "on_each_pair's_order": {"agree": 3, "disagree": 0}, "mean_difference": -5.47, "mean_absolute_difference_as_percent_of_the_mean_size": 10.9, "mean_absolute_difference_in_changes_between_members_as_percent_of_their_mean_size": 6.9}, "HSE06 against r²SCAN+rVV10": {"on_each_member's_sign": {"agree": 3, "disagree": 0}, "on_each_pair's_order": {"agree": 3, "disagree": 0}, "mean_difference": -3.37, "mean_absolute_difference_as_percent_of_the_mean_size": 6.7, "mean_absolute_difference_in_changes_between_members_as_percent_of_their_mean_size": 13.0}}}, {"quantity": "the barrier to uniform reversal across the cation planes, in meV per formula unit", "methods_and_checks": ["DFT, from structures that the learned potential PET-MAD proposed. Each semilocal functional has its own relaxations, and any other method is a single point on those of r²SCAN+rVV10. A barrier is its top over the starting state, so it leaves out the larger climb from any lower structure on the way. Barriers have no measured values. The nearest checks against measurements follow, for r²SCAN+rVV10. The steepest slope of a uniform reversal's energy against its polarisation, on the route where it's least, against the coercive fields along c of (111) HfO2 films with Ce, Y or Zr: 7.7 times as large on 5 values (mark 50%). This missed our marks. Films switch by nuclei and moving walls."], "members": [{"member": "Hf0.5Zr0.5O2", "r²SCAN+rVV10": 148.4, "r²SCAN": 160.2, "PBEsol": 150.8, "LDA": 148.5, "HSE06": 178.4}, {"member": "HfO2", "r²SCAN+rVV10": 164.5, "r²SCAN": 176.7, "PBEsol": 166.0, "LDA": 163.3, "HSE06": 193.7}, {"member": "ZrO2", "r²SCAN+rVV10": 129.7, "r²SCAN": 141.3, "PBEsol": 134.0, "LDA": 131.4, "HSE06": 161.5}], "agreement": {"margin": 2.0, "all methods": {"on_each_member's_sign": {"agree": 3, "disagree": 0}, "on_each_pair's_order": {"agree": 3, "disagree": 0}}, "r²SCAN against r²SCAN+rVV10": {"on_each_member's_sign": {"agree": 3, "disagree": 0}, "on_each_pair's_order": {"agree": 3, "disagree": 0}, "mean_difference": 11.9, "mean_absolute_difference_as_percent_of_the_mean_size": 8.0, "mean_absolute_difference_in_changes_between_members_as_percent_of_their_mean_size": 1.7}, "PBEsol against r²SCAN+rVV10": {"on_each_member's_sign": {"agree": 3, "disagree": 0}, "on_each_pair's_order": {"agree": 3, "disagree": 0}, "mean_difference": 2.73, "mean_absolute_difference_as_percent_of_the_mean_size": 1.9, "mean_absolute_difference_in_changes_between_members_as_percent_of_their_mean_size": 8.0}, "LDA against r²SCAN+rVV10": {"on_each_member's_sign": {"agree": 3, "disagree": 0}, "on_each_pair's_order": {"agree": 3, "disagree": 0}, "mean_difference": 0.2, "mean_absolute_difference_as_percent_of_the_mean_size": 0.7, "mean_absolute_difference_in_changes_between_members_as_percent_of_their_mean_size": 8.3}, "HSE06 against r²SCAN+rVV10": {"on_each_member's_sign": {"agree": 3, "disagree": 0}, "on_each_pair's_order": {"agree": 3, "disagree": 0}, "mean_difference": 30.3, "mean_absolute_difference_as_percent_of_the_mean_size": 20.6, "mean_absolute_difference_in_changes_between_members_as_percent_of_their_mean_size": 7.5}}}, {"quantity": "the barrier on the lowest free path found, in meV per formula unit", "methods_and_checks": ["DFT, from structures that the learned potential PET-MAD proposed. Each semilocal functional has its own relaxations, and any other method is a single point on those of r²SCAN+rVV10. A barrier is its top over the starting state, so it leaves out the larger climb from any lower structure on the way. On a free path the rows of atoms needn't reverse in step, so its barrier depends on the cell's size. The main method is r²SCAN+rVV10. The other methods have only the saddle that is highest in the main one. Barriers have no measured values. The nearest checks against measurements follow, for r²SCAN+rVV10. The steepest slope of a uniform reversal's energy against its polarisation, on the route where it's least, against the coercive fields along c of (111) HfO2 films with Ce, Y or Zr: 7.7 times as large on 5 values (mark 50%). This missed our marks. Films switch by nuclei and moving walls."], "members": [{"member": "Hf0.5Zr0.5O2", "r²SCAN+rVV10": 45.8, "r²SCAN": 46.1, "PBEsol": 43.8, "LDA": 39.1, "HSE06": 43.9}, {"member": "HfO2", "r²SCAN+rVV10": 54.6, "r²SCAN": 58.7, "PBEsol": 53.4, "LDA": 53.1, "HSE06": 63.9}, {"member": "ZrO2", "r²SCAN+rVV10": 28.4, "r²SCAN": 28.7, "PBEsol": 28.1, "LDA": 22.8, "HSE06": 28.3}], "agreement": {"margin": 2.0, "all methods": {"on_each_member's_sign": {"agree": 3, "disagree": 0}, "on_each_pair's_order": {"agree": 3, "disagree": 0}}, "r²SCAN against r²SCAN+rVV10": {"on_each_member's_sign": {"agree": 3, "disagree": 0}, "on_each_pair's_order": {"agree": 3, "disagree": 0}, "mean_difference": 1.57, "mean_absolute_difference_as_percent_of_the_mean_size": 3.6, "mean_absolute_difference_in_changes_between_members_as_percent_of_their_mean_size": 14.5}, "PBEsol against r²SCAN+rVV10": {"on_each_member's_sign": {"agree": 3, "disagree": 0}, "on_each_pair's_order": {"agree": 3, "disagree": 0}, "mean_difference": -1.17, "mean_absolute_difference_as_percent_of_the_mean_size": 2.7, "mean_absolute_difference_in_changes_between_members_as_percent_of_their_mean_size": 6.5}, "LDA against r²SCAN+rVV10": {"on_each_member's_sign": {"agree": 3, "disagree": 0}, "on_each_pair's_order": {"agree": 3, "disagree": 0}, "mean_difference": -4.6, "mean_absolute_difference_as_percent_of_the_mean_size": 10.7, "mean_absolute_difference_in_changes_between_members_as_percent_of_their_mean_size": 19.8}, "HSE06 against r²SCAN+rVV10": {"on_each_member's_sign": {"agree": 3, "disagree": 0}, "on_each_pair's_order": {"agree": 3, "disagree": 0}, "mean_difference": 2.43, "mean_absolute_difference_as_percent_of_the_mean_size": 8.8, "mean_absolute_difference_in_changes_between_members_as_percent_of_their_mean_size": 42.7}}}, {"quantity": "the polarisation that reverses by the tetragonal structure, in μC/cm²", "methods_and_checks": ["DFT, from structures that the learned potential PET-MAD proposed. Each semilocal functional has its own relaxations, and any other method is a single point on those of r²SCAN+rVV10. The nearest checks against measurements follow, for r²SCAN+rVV10. The polarisation by the tetragonal route, against spontaneous ones inferred from Y-doped HfO2 films: 12% off on 3 values (mark 20%). This met our marks. That polarisation, against √3 times the remanent one of (111) HfO2 films with Ce, Y or Zr: 2.1 times as large on 5 values (mark 20%); the changes are 46% off; 2 of 2 go the right way. This missed our marks. A remanent value counts only the part of a film that is polar and switches."], "members": [{"member": "Hf0.5Zr0.5O2", "r²SCAN+rVV10": 49.4, "r²SCAN": 47.9, "PBEsol": 50.2, "LDA": 52.1}, {"member": "HfO2", "r²SCAN+rVV10": 49.9, "r²SCAN": 48.3, "PBEsol": 50.4, "LDA": 52.6}, {"member": "ZrO2", "r²SCAN+rVV10": 49.3, "r²SCAN": 47.4, "PBEsol": 50.0, "LDA": 51.7}], "agreement": {"margin": 0.3, "all methods": {"on_each_member's_sign": {"agree": 3, "disagree": 0}, "on_each_pair's_order": {"agree": 1, "disagree": 0, "too_close_to_tell": 2}}, "r²SCAN against r²SCAN+rVV10": {"on_each_member's_sign": {"agree": 3, "disagree": 0}, "on_each_pair's_order": {"agree": 2, "disagree": 0, "too_close_to_tell": 1}, "mean_difference": -1.67, "mean_absolute_difference_as_percent_of_the_mean_size": 3.4, "mean_absolute_difference_in_changes_between_members_as_percent_of_their_mean_size": 66.7}, "PBEsol against r²SCAN+rVV10": {"on_each_member's_sign": {"agree": 3, "disagree": 0}, "on_each_pair's_order": {"agree": 1, "disagree": 0, "too_close_to_tell": 2}, "mean_difference": 0.667, "mean_absolute_difference_as_percent_of_the_mean_size": 1.3, "mean_absolute_difference_in_changes_between_members_as_percent_of_their_mean_size": 50.0}, "LDA against r²SCAN+rVV10": {"on_each_member's_sign": {"agree": 3, "disagree": 0}, "on_each_pair's_order": {"agree": 2, "disagree": 0, "too_close_to_tell": 1}, "mean_difference": 2.6, "mean_absolute_difference_as_percent_of_the_mean_size": 5.2, "mean_absolute_difference_in_changes_between_members_as_percent_of_their_mean_size": 50.0}}}, {"quantity": "the polarisation that reverses across the cation planes, in μC/cm²", "methods_and_checks": ["DFT, from structures that the learned potential PET-MAD proposed. Each semilocal functional has its own relaxations, and any other method is a single point on those of r²SCAN+rVV10. The nearest checks against measurements follow, for r²SCAN+rVV10. The polarisation by the tetragonal route, against spontaneous ones inferred from Y-doped HfO2 films: 12% off on 3 values (mark 20%). This met our marks. That polarisation, against √3 times the remanent one of (111) HfO2 films with Ce, Y or Zr: 2.1 times as large on 5 values (mark 20%); the changes are 46% off; 2 of 2 go the right way. This missed our marks. A remanent value counts only the part of a film that is polar and switches."], "members": [{"member": "Hf0.5Zr0.5O2", "r²SCAN+rVV10": 65.5, "r²SCAN": 66.6, "PBEsol": 65.2, "LDA": 65.2}, {"member": "HfO2", "r²SCAN+rVV10": 66.0, "r²SCAN": 67.2, "PBEsol": 65.9, "LDA": 65.6}, {"member": "ZrO2", "r²SCAN+rVV10": 64.7, "r²SCAN": 66.0, "PBEsol": 64.6, "LDA": 64.7}], "agreement": {"margin": 0.3, "all methods": {"on_each_member's_sign": {"agree": 3, "disagree": 0}, "on_each_pair's_order": {"agree": 3, "disagree": 0}}, "r²SCAN against r²SCAN+rVV10": {"on_each_member's_sign": {"agree": 3, "disagree": 0}, "on_each_pair's_order": {"agree": 3, "disagree": 0}, "mean_difference": 1.2, "mean_absolute_difference_as_percent_of_the_mean_size": 1.8, "mean_absolute_difference_in_changes_between_members_as_percent_of_their_mean_size": 15.4}, "PBEsol against r²SCAN+rVV10": {"on_each_member's_sign": {"agree": 3, "disagree": 0}, "on_each_pair's_order": {"agree": 3, "disagree": 0}, "mean_difference": -0.167, "mean_absolute_difference_as_percent_of_the_mean_size": 0.3, "mean_absolute_difference_in_changes_between_members_as_percent_of_their_mean_size": 15.4}, "LDA against r²SCAN+rVV10": {"on_each_member's_sign": {"agree": 3, "disagree": 0}, "on_each_pair's_order": {"agree": 3, "disagree": 0}, "mean_difference": -0.233, "mean_absolute_difference_as_percent_of_the_mean_size": 0.4, "mean_absolute_difference_in_changes_between_members_as_percent_of_their_mean_size": 30.8}}}]}